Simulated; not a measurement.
{"formula": "Fr2EuF4", "space_group": "I4/mmm", "property": "Mössbauer parameters", "of": {"nucleus": "151Eu"}, "method": {"name": "r²SCAN", "program": "dft", "known_error": "In our tests its isomer shifts missed 26 measured ones by 1.3 mm/s on average, of a range of 14."}, "notes": ["The parameters are for atoms at rest. Velocities are for the γ ray of 21.54 keV. The coupling is eQVzz, for the ground level's tabulated quadrupole moment Q of +903 mb (Stone, IAEA, INDC(NDS)-0833, 2021).", "The isomer shift is against EuF₃, from the density at the nucleus by a straight line that is fitted to the measured shifts of 26 sites. It spreads the shifts of Eu(II) about half as widely again as they are measured. For Eu(III) it has held only in oxides and a fluoride. Beside Cl and Br, r²SCAN left that ion partly divalent, and its shift 4 mm/s too low. We haven't compared this nucleus's calculated couplings with measured ones.", "Spin–orbit coupling is left out, which can move the gradients at and beside Eu. In our tests it moved some heavy elements' by next to nothing, and Bi's in Bi₂Se₃ by over half.", "The gradients are those of the magnetic state, whose order, uneven filling of the orbitals or slight distortion can give a site a gradient or an asymmetry that the structure's symmetry forbids.", "In a metal, Eu that is really trivalent or of intermediate valence can come out too nearly divalent, with a shift that is several mm/s too low.", "The remaining notes are on the crystal's structure and ground state.", "Nearly all the compounds of Fr from which the hull is built are copies of like elements' compounds, so a missing competing phase is likelier than usual.", "r²SCAN can make the volume of a compound of divalent Eu 5% too small.", "r²SCAN can choose the wrong magnetic order in a metal."], "caution": "The crystal's structure or ground state is in some doubt; see the notes after the results.", "structure": {"cell": {"a": 4.767, "c": 15.355}, "sites": [["Fr", "4e", 0, 0, 0.35], ["Eu", "2a", 0, 0, 0], ["F", "4c", 0, 0.5, 0], ["F", "4e", 0, 0, 0.1559]], "relaxed_in": "r²SCAN", "starting_structure": "a guess, made by putting other elements into another crystal's structure, with its cell estimated from like compounds, by learned potentials and a fit to DFT's volumes"}, "values": {"sites": {"Eu": {"isomer_shift_mm_per_s": -13.1, "quadrupole_coupling_mm_per_s": -3.2, "Vzz_1e21_V_per_m2": -2.55, "asymmetry": 0, "Vzz_axis": "along c (towards a neighbouring F)"}}}, "ground_state": {"method": "r²SCAN", "program": "dft", "energy_above_hull_meV_per_atom": 2, "magnetic_order": "ferromagnetic", "kind_of_order_is_decided_in_this_method": false}, "notes_on_the_results": {"notes": ["No hyperfine field is given, since in our tests at Eu and Gd its contact part was 3 to 8 times the whole measured field.", "The remaining notes are on the crystal's structure and ground state.", "The magnetic order is undecided, since the lowest states are too close to rank with confidence.", "r²SCAN puts europium's filled 4f states too high, which often closes a gap, and then makes its magnetic order unreliable. In that functional the crystal's electrons nearly fill whole bands, so the real one may well be a semiconductor.", "Spin–orbit coupling takes the ground state's density of states at the Fermi level from 0.40 to 0.00 per eV per atom."]}, "run_times": {"this_property": ["r²SCAN single point with electric field gradients, 2 runs (7 atoms, spin-polarised): 48 s (1,125 k-points) and 87 s (2,304 k-points) on 16 vCPUs (Intel Xeon)."]}}